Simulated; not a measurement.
{"material": "amorphous Si₀.₉Ca₀.₁O₁.₉ on Si", "family": "amorphous insulators on silicon, germanium and other cubic channels", "design": {"channel": "Si", "host": "Si", "guest": "Ca", "share": 0.1, "nitrogen": 0}, "what": "one cell of amorphous Si₀.₉Ca₀.₁O₁.₉", "formula": "Ca4O76Si36", "method": "Quenched from the melt with the learned potential PET-MAD, which also gave the vibrations, and relaxed with its cell in r²SCAN (our DFT code). The gap with vibrations is from one snapshot, so its difference from the gap at rest is noisy. A gap is at Γ. It passes over one filled level for every 20 anions, and up to as many empty ones that are spread over fewer than ten atoms. The optical permittivity is from r²SCAN in VASP.", "check_against_measurements": {"summary": "This method failed its check, against internal photoemission from one group on 12 channels and photoemission from seven groups on silicon. Between channels, a change in the insulator's conduction edge over the channel's valence edge was 0.68 eV off (root mean square), where 0.5 was allowed and predicting no change gives 0.70. A change of insulator was 0.69 eV off for electrons, against 0.64, and 0.87 for holes, against 0.92. Without silica, both were about twice as far off as predicting no change. Against internal photoemission, the conduction edges of insulators other than silica lay 0.5 eV too low on silicon, on average, and 0.5 eV too high on germanium. Barriers for holes were 0.7 eV too high on average, and Al₂O₃'s and HfO₂'s on silicon 0.9 to 2.3 eV too high. Nine of the alloy channels weren't compared, SiGe among them. The channel's gap, which the barrier for electrons subtracts, is unchecked, as are the density, the permittivity and the bonds.", "properties": {}}, "caveats": ["By our own rule, a cell is partly crystallised if its cations' strongest Bragg peak is over half a perfect crystal's. Glassy ones have 0.15 to 0.4 of it, and some lie between.", "The hybrid's gaps of these glasses can miss those of real films by about 2 eV either way. Silica's is 9.9 eV against a measured 8.9 (Afanas'ev and Stesmans, 2000)."], "quench_ps": 13.8, "partly_crystallised": false, "density_g_cm3": 2.09, "optical_permittivity_zz": 2.089, "gap_ev": {"r2scan": 4.916, "hse06": 5.935, "dielectric_dependent_pbe0": 8.957, "dielectric_dependent_pbe0_with_vibrations": 8.633}, "cations": {"Ca": {"anions_around": 5.0, "median_bond_angstrom": 2.321}, "Si": {"anions_around": 4.0, "median_bond_angstrom": 1.617}}, "largest_force_left_ev_angstrom": 0.051, "structure_from_learned_potential": {"lattice_angstrom": [[12.31, 0.0, 0.0], [0.0, 12.31, 0.0], [0.0, 0.0, 12.31]], "sites_fractional": [["O", 0.8465, 0.1432, 0.9212], ["Ca", 0.7988, 0.0289, 0.1176], ["O", 0.7111, 0.429, 0.8328], ["O", 0.7276, 0.2916, 0.6814], ["Si", 0.2101, 0.3709, 0.6959], ["O", 0.6054, 0.2375, 0.8458], ["Si", 0.9521, 0.8858, 0.9418], ["O", 0.8814, 0.4774, 0.7006], ["Si", 0.389, 0.6214, 0.9832], ["O", 0.3251, 0.3075, 0.7038], ["O", 0.2474, 0.0339, 0.8646], ["Si", 0.8405, 0.4523, 0.8236], ["O", 0.2665, 0.0777, 0.2976], ["Si", 0.3747, 0.0236, 0.2484], ["O", 0.8503, 0.1556, 0.2797], ["O", 0.4548, 0.1863, 0.9846], ["Si", 0.3364, 0.6895, 0.6494], ["Si", 0.4446, 0.318, 0.6394], ["O", 0.4523, 0.5437, 0.2187], ["Si", 0.367, 0.8541, 0.0677], ["O", 0.1648, 0.9466, 0.5022], ["O", 0.0659, 0.2219, 0.9438], ["O", 0.4428, 0.1104, 0.1774], ["O", 0.2888, 0.4879, 0.3928], ["O", 0.3809, 0.7122, 0.0934], ["Si", 0.7779, 0.1871, 0.62], ["O", 0.4368, 0.7031, 0.8965], ["O", 0.1814, 0.2708, 0.344], ["Si", 0.2064, 0.8241, 0.4885], ["O", 0.6851, 0.6321, 0.39], ["O", 0.7917, 0.6258, 0.5686], ["Si", 0.6814, 0.3195, 0.189], ["O", 0.3658, 0.6041, 0.5539], ["O", 0.263, 0.638, 0.2509], ["O", 0.8086, 0.3141, 0.1454], ["O", 0.3985, 0.2308, 0.3654], ["O", 0.6646, 0.3045, 0.3156], ["Si", 0.8004, 0.5926, 0.4294], ["Si", 0.524, 0.1421, 0.8822], ["O", 0.0824, 0.621, 0.8622], ["O", 0.4212, 0.4031, 0.539], ["Si", 0.4334, 0.8419, 0.3863], ["Si", 0.2018, 0.5344, 0.3066], ["O", 0.4666, 0.5229, 0.0176], ["Ca", 0.8233, 0.297, 0.4106], ["Si", 0.0238, 0.6476, 0.4422], ["Si", 0.9049, 0.2379, 0.1988], ["O", 0.8376, 0.4698, 0.4248], ["O", 0.931, 0.9377, 0.055], ["O", 0.727, 0.1659, 0.5063], ["O", 0.1889, 0.4445, 0.8034], ["Si", 0.6395, 0.3371, 0.7681], ["O", 0.9074, 0.3461, 0.8661], ["O", 0.9199, 0.6823, 0.7348], ["Si", 0.4724, 0.794, 0.8076], ["Si", 0.0206, 0.1961, 0.6581], ["O", 0.5897, 0.8377, 0.847], ["O", 0.7803, 0.0852, 0.7078], ["O", 0.2592, 0.7835, 0.6034], ["O", 0.1755, 0.4427, 0.2163], ["Si", 0.4973, 0.4557, 0.13], ["Si", 0.1999, 0.5705, 0.8393], ["O", 0.1629, 0.2469, 0.1321], ["Si", 0.5986, 0.9157, 0.9588], ["Si", 0.8555, 0.0656, 0.8112], ["O", 0.6254, 0.4321, 0.1407], ["O", 0.2169, 0.4498, 0.5904], ["O", 0.9312, 0.7565, 0.9344], ["O", 0.4769, 0.8943, 0.0144], ["O", 0.4371, 0.1023, 0.7927], ["O", 0.5012, 0.2125, 0.5989], ["O", 0.6004, 0.0406, 0.9139], ["O", 0.2602, 0.8632, 0.9933], ["Si", 0.4857, 0.214, 0.109], ["Si", 0.1819, 0.9629, 0.9526], ["O", 0.0825, 0.0913, 0.6178], ["O", 0.4544, 0.7498, 0.2887], ["O", 0.2701, 0.5796, 0.952], ["O", 0.9053, 0.6728, 0.3936], ["O", 0.9674, 0.1621, 0.1082], ["Si", 0.3421, 0.0146, 0.7757], ["O", 0.1021, 0.2937, 0.6845], ["Si", 0.9544, 0.6542, 0.8585], ["Ca", 0.5983, 0.679, 0.5322], ["O", 0.2451, 0.151, 0.4978], ["Si", 0.0914, 0.1647, 0.0611], ["O", 0.0896, 0.5652, 0.3633], ["Si", 0.8988, 0.594, 0.6383], ["O", 0.9679, 0.1509, 0.7778], ["O", 0.15, 0.0489, 0.0481], ["O", 0.2701, 0.634, 0.7482], ["O", 0.5295, 0.3888, 0.7187], ["Si", 0.3219, 0.4835, 0.5177], ["O", 0.6934, 0.9031, 0.0414], ["O", 0.9971, 0.3199, 0.2489], ["Si", 0.9473, 0.2279, 0.892], ["O", 0.8798, 0.9436, 0.8405], ["O", 0.9091, 0.2236, 0.5944], ["O", 0.8792, 0.5528, 0.8989], ["O", 0.4585, 0.7263, 0.6936], ["Si", 0.1295, 0.3213, 0.2364], ["O", 0.5059, 0.8194, 0.4875], ["O", 0.3021, 0.8247, 0.4004], ["Ca", 0.5588, 0.1918, 0.43], ["O", 0.4383, 0.3366, 0.1344], ["O", 0.3879, 0.8926, 0.7951], ["Si", 0.2801, 0.1875, 0.3754], ["O", 0.288, 0.0239, 0.6585], ["O", 0.3388, 0.9183, 0.1757], ["O", 0.1032, 0.7524, 0.454], ["Si", 0.1987, 0.0531, 0.568], ["O", 0.077, 0.9078, 0.8994], ["O", 0.6176, 0.2185, 0.1242], ["Si", 0.3898, 0.6581, 0.2261], ["O", 0.4526, 0.9674, 0.34], ["O", 0.0068, 0.5937, 0.5627]]}, "structure_after_r2scan": {"lattice_angstrom": [[11.974, -0.177, -0.092], [-0.177, 12.14, 0.096], [-0.092, 0.096, 13.053]], "sites_fractional": [["O", 0.8423, 0.1514, 0.9019], ["Ca", 0.8068, 0.9783, 0.1514], ["O", 0.7176, 0.4333, 0.8245], ["O", 0.7301, 0.2903, 0.6856], ["Si", 0.2144, 0.3786, 0.6905], ["O", 0.6139, 0.2422, 0.8526], ["Si", 0.9459, 0.8945, 0.931], ["O", 0.8891, 0.4824, 0.6987], ["Si", 0.3861, 0.6243, 0.9821], ["O", 0.3254, 0.3067, 0.6983], ["O", 0.2558, 0.0459, 0.8715], ["Si", 0.8503, 0.4567, 0.815], ["O", 0.2595, 0.0568, 0.3088], ["Si", 0.361, 0.015, 0.2411], ["O", 0.8369, 0.1304, 0.2657], ["O", 0.4537, 0.1944, 0.9842], ["Si", 0.3572, 0.6915, 0.6529], ["Si", 0.4473, 0.3123, 0.6393], ["O", 0.4394, 0.5412, 0.2082], ["Si", 0.3506, 0.855, 0.0676], ["O", 0.1791, 0.9436, 0.5172], ["O", 0.0638, 0.2248, 0.9487], ["O", 0.4011, 0.1096, 0.1604], ["O", 0.3044, 0.5059, 0.4047], ["O", 0.366, 0.7101, 0.0888], ["Si", 0.7753, 0.1916, 0.6179], ["O", 0.4388, 0.7068, 0.9002], ["O", 0.1678, 0.2438, 0.3456], ["Si", 0.22, 0.8236, 0.4896], ["O", 0.6817, 0.6138, 0.3985], ["O", 0.7929, 0.6227, 0.5669], ["Si", 0.6708, 0.3151, 0.194], ["O", 0.3992, 0.6024, 0.5696], ["O", 0.2526, 0.6338, 0.252], ["O", 0.7973, 0.3048, 0.147], ["O", 0.3945, 0.2248, 0.3529], ["O", 0.67, 0.3074, 0.3152], ["Si", 0.8006, 0.5799, 0.4388], ["Si", 0.5303, 0.1469, 0.8953], ["O", 0.0905, 0.6351, 0.8377], ["O", 0.4291, 0.3958, 0.5382], ["Si", 0.4411, 0.84, 0.3694], ["Si", 0.2044, 0.5307, 0.3223], ["O", 0.4647, 0.527, 0.0194], ["Ca", 0.834, 0.2868, 0.4021], ["Si", 0.0291, 0.645, 0.4505], ["Si", 0.8909, 0.2215, 0.193], ["O", 0.842, 0.4575, 0.4422], ["O", 0.9259, 0.9348, 0.0414], ["O", 0.7235, 0.1786, 0.5081], ["O", 0.193, 0.449, 0.7924], ["Si", 0.6443, 0.3359, 0.7685], ["O", 0.9223, 0.3523, 0.8533], ["O", 0.9164, 0.6924, 0.7264], ["Si", 0.4747, 0.8017, 0.8165], ["Si", 0.0239, 0.1963, 0.6573], ["O", 0.5889, 0.8537, 0.8637], ["O", 0.778, 0.0851, 0.7], ["O", 0.279, 0.7764, 0.5941], ["O", 0.1737, 0.4312, 0.2455], ["Si", 0.4868, 0.455, 0.1259], ["Si", 0.2067, 0.5756, 0.828], ["O", 0.1536, 0.2494, 0.1387], ["Si", 0.593, 0.9199, 0.9755], ["Si", 0.8493, 0.0701, 0.803], ["O", 0.6162, 0.4288, 0.1451], ["O", 0.2284, 0.4603, 0.591], ["O", 0.9383, 0.7629, 0.9178], ["O", 0.4633, 0.9005, 0.0189], ["O", 0.4516, 0.1018, 0.8026], ["O", 0.4996, 0.2055, 0.6004], ["O", 0.6058, 0.0493, 0.9403], ["O", 0.2449, 0.8674, 0.9918], ["Si", 0.4649, 0.2136, 0.1067], ["Si", 0.179, 0.9765, 0.9509], ["O", 0.0884, 0.0951, 0.6155], ["O", 0.4502, 0.748, 0.2761], ["O", 0.2671, 0.5793, 0.9411], ["O", 0.9071, 0.6645, 0.4012], ["O", 0.9578, 0.1574, 0.1041], ["Si", 0.3455, 0.0203, 0.7842], ["O", 0.1026, 0.3015, 0.6778], ["Si", 0.9596, 0.6649, 0.8425], ["Ca", 0.603, 0.6804, 0.5283], ["O", 0.2596, 0.1453, 0.4979], ["Si", 0.0847, 0.1685, 0.0622], ["O", 0.0944, 0.5573, 0.3832], ["Si", 0.9021, 0.5997, 0.6375], ["O", 0.9752, 0.1523, 0.7738], ["O", 0.1512, 0.0569, 0.0457], ["O", 0.287, 0.637, 0.7454], ["O", 0.5322, 0.3837, 0.717], ["Si", 0.3384, 0.4892, 0.523], ["O", 0.6805, 0.8904, 0.0598], ["O", 0.9845, 0.302, 0.2531], ["Si", 0.9526, 0.2307, 0.8811], ["O", 0.865, 0.9468, 0.8374], ["O", 0.9109, 0.2226, 0.5954], ["O", 0.8885, 0.5586, 0.8858], ["O", 0.4754, 0.7406, 0.7041], ["Si", 0.1212, 0.3072, 0.2462], ["O", 0.5223, 0.8186, 0.4615], ["O", 0.3087, 0.8268, 0.3989], ["Ca", 0.553, 0.2229, 0.4365], ["O", 0.4176, 0.3375, 0.1257], ["O", 0.3805, 0.8927, 0.8002], ["Si", 0.2771, 0.1711, 0.3756], ["O", 0.2913, 0.0361, 0.6724], ["O", 0.3185, 0.9076, 0.1736], ["O", 0.1101, 0.7538, 0.4553], ["Si", 0.2089, 0.0552, 0.5758], ["O", 0.0694, 0.9358, 0.8898], ["O", 0.5947, 0.2141, 0.1429], ["Si", 0.3794, 0.6567, 0.2169], ["O", 0.4582, 0.963, 0.3144], ["O", 0.0133, 0.601, 0.5684]]}, "run_times": ["r²SCAN and HSE06 on the channel's crystal in our DFT code (8 atoms): 26 s on 16 vCPUs (Intel Xeon).", "melt, quench and vibrations of the glass with PET-MAD, 6 runs (116 atoms): 1,632 to 4,626 s each on 4 vCPUs (AMD EPYC, Intel Xeon).", "r²SCAN relaxation of the glass in our DFT code, 6 runs (116 atoms): 121 to 606 s each on 16 vCPUs (AMD EPYC, Intel Xeon).", "levels of the glass in our DFT code, once with HSE06 and twice with dielectric-dependent PBE0, 6 runs (116 atoms): 192 to 542 s each on 16 vCPUs (AMD EPYC, Intel Xeon).", "melt and quench of the insulator on the channel with PET-MAD, 10 runs (229 atoms): 772 to 1,442 s each on 16 vCPUs (AMD EPYC, Intel Xeon).", "r²SCAN relaxation of the stack in our DFT code, 10 runs (229 atoms): 102 to 323 s each on 16 vCPUs (AMD EPYC, Intel Xeon)."]}